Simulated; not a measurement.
{"formula": "CaSnO3", "space_group": "Pnma", "property": "surface energy and band edges", "of": {"face": "(0 0 1)", "termination": "2 O, with O at 0.52 Å beneath it as cut"}, "method": {"name": "r²SCAN on a slab, with HSE06 for the band edges that are marked so", "program": "dft", "known_error": "In our tests on ten faces, ionisation energies were on average 0.4 eV off in HSE06 and 0.8 in r²SCAN, and up to 1.1 and 1.7 too low (MgO), and seven faces' affinities 0.3 and 0.4 eV off on average, and up to 0.9 and 1.2; the surface energy is untested."}, "notes": ["The band edges are the crystal's own, and leave out the face's states in the gap.", "The cut breaks 13.4 Ca–O (2.32 to 2.62 Å) and 8.9 Sn–O (2.07 Å) bonds per nm², for the two new faces together.", "The slab is bare and stoichiometric. A learned potential (PET-OMat) chose its cut and starting positions, from which r²SCAN relaxed it, with its middle held. A reconstruction may have been missed.", "The values leave out spin–orbit coupling.", "The remaining notes are on the crystal's structure and ground state.", "The gap in r²SCAN is typically 20 to 30% too narrow, by our tests."], "values": {"surface_energy_J_per_m2": 1.44, "ionisation_energy_eV": 6.76, "electron_affinity_eV": 3.51, "ionisation_energy_hse06_eV": 7.49, "electron_affinity_hse06_eV": 3.3, "gap_at_face_eV": 2.24, "filled_surface_states_above_valence_top_eV": 0.4, "empty_surface_states_below_conduction_bottom_eV": 0.61, "tensile_surface_stress_averaged_over_directions_N_per_m": 2.7, "outer_atoms_move_out_from_slab_middle_A": {"O": -0.2}}, "measured": ["Measured on CaSnO3 (Pnma): ionisation energy 8.305 eV (film, 12 nm, in situ UPS)."], "structure": {"cell": {"a": 5.684, "b": 7.894, "c": 5.513}, "sites": [["Ca", "4c", 0.0533, 0.25, 0.4859], ["Sn", "4a", 0, 0, 0], ["O", "4c", 0.4615, 0.25, 0.6034], ["O", "8d", 0.2012, 0.5542, 0.6978]], "relaxed_in": "r²SCAN", "starting_structure": "a measured one from the Crystallography Open Database", "slab": {"atoms": 60, "thickness_A": 16.5, "surface_cell": {"a": 5.68, "b": 7.89, "gamma": 90.0}}}, "ground_state": {"method": "r²SCAN", "program": "dft", "energy_above_hull_meV_per_atom": 0, "magnetic_order": "none"}, "run_times": {"this_property": ["The learned potential PET-OMat, first guess at the structure, which DFT may not use (20 atoms): 11 s on 4 vCPUs (AMD EPYC).", "The learned potential PET-OMat, screening and relaxations of candidate slabs, 3 runs (at most 128 atoms): from 95 s (1 face) to 5.3 min (13 faces) on 16 vCPUs, summing to 8.8 min.", "r²SCAN single point, 5 runs (cell with vacuum): from 26 s (40 atoms, 16 k-points) to 2.3 min (60 atoms, 16 k-points) on 16 vCPUs, summing to 4.7 min.", "r²SCAN single point, 8 runs: from 8 s (20 atoms, 4×4×4 k-mesh) to 1.8 min (40 atoms, 12 k-points, cell with vacuum) on 4 vCPUs (AMD EPYC), summing to 7.4 min.", "r²SCAN relaxation in a fixed cell, 6 runs (9 k-points, cell with vacuum): from 41 s (40 atoms, 4 steps) to 3.7 min (60 atoms, 7 steps) on 16 vCPUs, summing to 10 min.", "r²SCAN single point with band energies, 3 runs (60 atoms, cell with vacuum): from 2.1 min (12 k-points, bands at 22 k-points) to 2.9 min (16 k-points, bands at 28 k-points) on 16 vCPUs (AMD EPYC), summing to 7.8 min.", "r²SCAN single point with band energies, 2 runs (20 atoms, bands at 1 k-point): 5 s (24 k-points) and 6 s (36 k-points) on 4 vCPUs (AMD EPYC).", "HSE06 single point with band energies (20 atoms, 24 k-points, bands at 3 k-points): 62 s on 16 vCPUs (AMD EPYC).", "HSE06 single point, 3 runs (40 atoms, cell with vacuum): from 5.8 min (9 k-points) to 5.9 min (6 k-points) on 16 vCPUs, summing to 18 min.", "Together these used 14 vCPU-hours.", "These runs were for 3 cuts of its faces together."]}}